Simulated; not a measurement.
{"formula": "Sr2CdZnO2Se2", "space_group": "P3m1", "property": "vacancy", "of": {"defect": "Zn vacancy", "charge": 0}, "method": {"name": "r²SCAN supercell, relaxed in a fixed cell", "program": "dft", "known_error": "In 25 pure metals the vacancy's energy was 0.3 eV from the measured one on average and up to 1.1 eV off, and five vacancies other than O's in compounds with a gap were 0.2 to 1.1 eV too low; no alloy or metallic compound was checked, and of magnetic compounds only two oxides, whose O vacancies were 0.3 and 0.9 eV too high."}, "notes": ["It is in a supercell of 72 atoms that repeats every 12.2 Å.", "In the compound the chemical potential of Zn is at most its element's, and wherever it is lower, the vacancy costs less by as much.", "Only the neutral defect was calculated, though in a crystal with a gap a charged one may cost less.", "The remaining notes are on the crystal's structure and ground state.", "The gap of an oxide of Zn, Cd, In or tetravalent Sn in r²SCAN is often half the real one."], "caution": "Some of these results are doubtful; see the notes after them.", "structure": {"cell": {"a": 4.071, "c": 12.198}, "sites": [["Sr", "1a", 0, 0, 0], ["Sr", "1b", "1/3", "2/3", 0.479], ["Cd", "1c", "2/3", "1/3", 0.7105], ["Zn", "1c", "2/3", "1/3", 0.21], ["O", "1c", "2/3", "1/3", 0.0558], ["O", "1c", "2/3", "1/3", 0.5362], ["Se", "1a", 0, 0, 0.2856], ["Se", "1b", "1/3", "2/3", 0.8091]], "relaxed_in": "r²SCAN", "starting_structure": "a calculated one from the Open Quantum Materials Database"}, "values": {"formation_energy_with_its_atom_put_in_its_element_eV": 4.3, "the_same_with_no_atom_moved_eV": 4.55, "element_as": "hcp Zn (space group P6_3/mmc)", "change_of_net_moment_muB": null}, "ground_state": {"method": "r²SCAN", "program": "dft", "energy_above_hull_meV_per_atom": 13, "magnetic_order": "none"}, "notes_on_the_results": {"notes": ["Relaxing moves the nearest atom, O, by 0.27 Å outwards.", "It has a moment of 1.52 μB. This cell's electrons don't divide between the spins in whole numbers, as a lone defect's would, so its moment is unsure. The crystal's gap in r²SCAN is 2.12 eV, and the vacancy leaves 1.0 empty states in it, about 0.4 eV above the valence band, and 1.0 holes in the valence band or near it. Electrons or holes crowd the band of so small a cell, and an estimate of that, 0.09 eV, has been taken off the energy.", "Many real oxides, nitrides and halides trap a hole on one or two anions beside a cation's vacancy, and a functional without exact exchange tends to spread it. So such a vacancy's empty levels may lie much deeper in the gap, and nothing here shows that it is a shallow acceptor.", "A learned potential (PET-OMat) gave DFT its first guess, and found no other low minimum by pushing the atoms around this vacancy."]}, "run_times": {"this_property": ["The learned potential PET-OMat, relaxations of a supercell with a vacancy (71 atoms, 1 defect position): 33 s on 16 vCPUs (AMD EPYC).", "r²SCAN relaxation in a fixed cell, 3 runs (4 k-points): from 18 s (72 atoms, 4 steps) to 95 s (71 atoms, spin-polarised, 6 steps) on 16 vCPUs (Intel Xeon), summing to 2.5 min.", "r²SCAN single point, 4 runs (71 atoms, spin-polarised): from 48 s (4 k-points) to 74 s (16 k-points) on 16 vCPUs (Intel Xeon), summing to 4.0 min.", "r²SCAN single point, 2 runs (8 atoms): 7 s (36 k-points) and 10 s (144 k-points) on 4 vCPUs (Intel Xeon).", "Together these used 1.9 vCPU-hours.", "Its runs, timed or not, include those on the perfect crystal, but not any shared ones behind its element's energy."]}}